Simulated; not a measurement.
{"formula": "Sb2TeS2", "space_group": "R3m", "property": "Seebeck coefficient against doping and temperature", "of": {"carriers": "holes"}, "method": {"name": "Boltzmann equation at a constant relaxation time, on r²SCAN's bands with spin–orbit coupling and without rVV10", "program": "The DFT code and BoltzTraP2 26.3.1", "known_error": "In our tests on 18 doped crystals with gaps under 1 eV in r²SCAN, it missed 76 measured coefficients by 24 μV/K in the median, and nine in ten by under 100. Our checks add no k-points between the lines that a note describes, so a value can occasionally be off by several times what they show, above all where many bands cross near an edge, as in a supercell."}, "notes": ["Each mass is that of one parabolic band with as many holes and the same conductivity or Seebeck coefficient. Those are of the holes alone, and count the undoped crystal's own among them.", "The values without an axis are for grains of all orientations side by side.", "While one sign of carrier conducts, the coefficient depends on how the relaxation time changes with energy, and not on its length. The second set of values has scattering in proportion to the density of states, which in doped crystals missed measurements by more, nearly always falling short, and sometimes had the wrong sign.", "The highest power factor is sought among the dopings of 10¹⁷ to 10²¹ per cm³ that give the coefficient the carriers' own sign, and leave the Fermi level within 0.5 eV of the gap.", "Doping only moves the Fermi level in the static crystal's bands, which is crude at 10²¹ per cm³. Phonon drag and polarons are left out, and whether the crystal can be so doped or so heated isn't calculated.", "The remaining notes are on the crystal's structure and ground state.", "Without spin–orbit coupling, a narrow gap in r²SCAN+rVV10 of a compound of Sb, Te, Hg or Tl can be too wide as well as too narrow.", "With spin–orbit coupling a gap in r²SCAN+rVV10 is usually too narrow, so it needn't be nearer the real one than the gap without."], "caution": "Some of these results are doubtful; see the notes after them.", "structure": {"cell": {"a": 4.026, "c": 28.719}, "sites": [["Sb", "3a", 0, 0, 0], ["Sb", "3a", 0, 0, 0.2121], ["Te", "3a", 0, 0, 0.3958], ["S", "3a", 0, 0, 0.6048], ["S", "3a", 0, 0, 0.8312]], "relaxed_in": "r²SCAN+rVV10", "starting_structure": "a calculated one from the Alexandria database"}, "values": {"net_doping_per_cm3": [1e+18, 1e+19, 1e+20, 1e+21], "seebeck_coefficient_microvolt_per_K": {"300 K": [501, 311, 170, 65], "600 K": [466, 457, 274, 119], "900 K": [106, 347, 331, 156]}, "seebeck_coefficient_with_scattering_by_density_of_states_microvolt_per_K": {"300 K": [400, 207, 56, 27], "600 K": [127, 323, 153, 52], "900 K": [-214, -8, 212, 82]}, "seebeck_coefficient_by_axis_microvolt_per_K": {"a": {"300 K": [506, 317, 176, 67], "600 K": [426, 463, 281, 122], "900 K": [41, 312, 335, 159]}, "c": {"300 K": [492, 301, 158, 60], "600 K": [556, 445, 261, 111], "900 K": [342, 439, 321, 148]}}, "conductivity_over_relaxation_time_1e18_per_ohm_m_s": {"300 K": [0.075, 0.73, 6.7, 55], "600 K": [0.084, 0.61, 5.9, 50], "900 K": [0.55, 0.75, 5.1, 44]}, "conductivity_over_relaxation_time_by_axis_1e18_per_ohm_m_s": {"a": {"300 K": [0.071, 0.7, 6.6, 57], "600 K": [0.088, 0.61, 6.0, 52], "900 K": [0.65, 0.82, 5.3, 47]}, "c": {"300 K": [0.082, 0.8, 7.0, 49], "600 K": [0.077, 0.61, 5.7, 44], "900 K": [0.36, 0.63, 4.7, 39]}}, "undoped_seebeck_coefficient_microvolt_per_K": {"300 K": null, "600 K": 82, "900 K": 66}, "undoped_seebeck_coefficient_with_scattering_by_density_of_states_microvolt_per_K": {"300 K": null, "600 K": -263, "900 K": -229}, "undoped_seebeck_coefficient_by_axis_microvolt_per_K": {"a": {"300 K": null, "600 K": -3, "900 K": 1}, "c": {"300 K": 511, "600 K": 367, "900 K": 316}}, "undoped_conductivity_over_relaxation_time_1e18_per_ohm_m_s": {"300 K": 0.00015, "600 K": 0.058, "900 K": 0.55}, "undoped_conductivity_over_relaxation_time_by_axis_1e18_per_ohm_m_s": {"a": {"300 K": 0.00017, "600 K": 0.067, "900 K": 0.66}, "c": {"300 K": 0.00012, "600 K": 0.04, "900 K": 0.34}}, "undoped_carriers_of_each_sign_per_cm3": {"300 K": 1100000000000000.0, "600 K": 4.8e+17, "900 K": 5.2e+18}, "fermi_level_below_the_valence_band_top_eV": {"300 K": [-0.08, -0.01, 0.07, 0.21], "600 K": [-0.23, -0.12, 0.01, 0.19], "900 K": [-0.29, -0.23, -0.07, 0.15]}, "conductivity_mass_in_electron_masses": {"300 K": [0.38, 0.38, 0.42, 0.52], "600 K": [0.46, 0.46, 0.48, 0.57], "900 K": [0.55, 0.55, 0.56, 0.64]}, "seebeck_mass_in_electron_masses": {"300 K": [1.1, 1.1, 1.6, 2.2], "600 K": [1.8, 1.8, 1.9, 2.2], "900 K": [2.0, 2.0, 2.1, 2.2]}, "highest_power_factor_over_relaxation_time_1e10_W_per_m_K2_s": {"300 K": 28, "600 K": 72, "900 K": 110}, "doping_at_that_power_factor_per_cm3": {"300 K": 4e+20, "600 K": 7e+20, "900 K": 9e+20}, "seebeck_coefficient_at_that_power_factor_microvolt_per_K": {"300 K": 106, "600 K": 142, "900 K": 162}, "gap_of_these_bands_eV": 0.5}, "ground_state": {"method": "r²SCAN+rVV10", "program": "dft", "energy_above_hull_meV_per_atom": 44, "magnetic_order": "none"}, "notes_on_the_results": {"notes": ["The undoped crystal's own electrons and holes change the coefficient by 10 μV/K or more up to 10¹⁸ per cm³ at 600 K and up to 10¹⁹ at 900 K, and the second set's often at heavier doping and lower temperature too. Those values hang on the gap, and on giving electrons and holes the same relaxation time. r²SCAN usually makes a gap too narrow. HSE06 gives these bands a gap of 0.70 eV.", "The bands have a gap of 0.50 eV, against a gap of 0.81 eV without spin–orbit coupling.", "Within 0.3 eV of their top, the valence bands have maxima at a point near k = (0.28, 0, 1) (6 valleys, in one spin–orbit branch), at a point near k = (0, 0.04, 0.05) (one valley, in one spin–orbit branch, 0.07 eV lower), at a point near k = (0.28, 0, 0.97) (6 valleys, in one spin–orbit branch, 0.09 eV lower) and at a point near k = (0.17, 0.42, 1) (6 valleys, in one spin–orbit branch, 0.24 eV lower). Here k is in the reciprocal axes of the conventional cell. Valleys with a barrier of under 15 meV between them count as one. Where the coupling parts the spins, a valley that is named for a point may lie beside it. Where two bands cross, the interpolation can make the crossing look like a valley.", "The sums count the calculated bands' states within 1.2 eV of the band edges, with BoltzTraP2's limit on the Fermi function's argument (fd._FD_XMAX) set to 60. For the second set, our script finds the mean squared velocity at each energy in bins of 0.005 meV, on up to eight randomly shifted k-meshes.", "BoltzTraP2 interpolated the bands from 2,187 k-points that symmetry leaves distinct, and misses further points near the edges by about 2 meV. The crystal's lattice planes lie up to 9.6 Å apart, so each k-point near a band edge was put on a line of 16 across the zone, at right angles to those planes. As a check, the sums were repeated with lines of half as many, and with a Fourier series that is smoother from one line to the next, each time with other random shifts. That changes the given tables of Seebeck coefficients and conductivities by 5% or less, with a coefficient's size taken as at least 86 μV/K and at most 500. Any that it changes by over 5%, or doesn't give, is null, as is an axis's coefficient wherever its conductivity is. So is any mass or power factor that rests on one, or itself changes by over 10%, or whose best doping isn't settled.", "The undoped values hang on the gap, and the coefficient above all on the assumption that electrons and holes have the same relaxation time. At 600 and 900 K the two sets disagree even in its sign, so the bands alone don't settle it. At 300 K they hold only for a perfect crystal, since a real one's defects can outnumber so few carriers."]}, "run_times": {"this_property": ["r²SCAN single point, 2 runs (5 atoms): 8 s (100 k-points) and 9 s (392 k-points) on 4 vCPUs (Intel Xeon).", "r²SCAN single point with band energies, 6 runs (5 atoms, 200 k-points): from 7 s (bands at 60 k-points) to 16 s (bands at 104 k-points) on 4 vCPUs, summing to 70 s.", "r²SCAN+SOC single point with band energies, 3 runs (5 atoms, 147 k-points): from 9 s (bands at 48 k-points) to 28 s (bands at 242 k-points) on 16 vCPUs (AMD EPYC), summing to 63 s.", "r²SCAN+SOC single point with band energies, 8 runs (5 atoms, 147 k-points): from 14 s (bands at 8 k-points) to 4.0 min (bands at 246 k-points) on 4 vCPUs, summing to 21 min.", "BoltzTraP2, band interpolation and Boltzmann transport (5 atoms, 12 bands, 2,187 irreducible k-points): 2.4 min on 16 vCPUs (AMD EPYC).", "BoltzTraP2, band interpolation and Boltzmann transport, 2 runs (5 atoms, 12 bands): 65 s (2,187 irreducible k-points) and 73 s (1,111 irreducible k-points) on 4 vCPUs (AMD EPYC).", "BoltzTraP2, band interpolation and search for valleys (5 atoms, 12 bands, 467 irreducible k-points): 22 s on 4 vCPUs (Intel Xeon).", "Together these used 2.6 vCPU-hours."]}}